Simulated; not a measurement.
{"formula": "Sr4Al6MoO16", "space_group": "I-4m2", "property": "Pockels effect", "method": {"name": "r²SCAN perturbation theory for χ⁽²⁾, the Raman tensors, the Born charges and the vibrations at Γ, in a clamped cell at 0 K and at low optical frequency", "program": "The DFT code, with our own scripts for combining those by Veithen, Gonze and Ghosez's formula", "known_error": "In our tests of χ⁽²⁾, from which the electrons' part follows, on 17 crystals with gaps over 1.5 eV in r²SCAN, a main entry was typically 15% from the one measured with infrared light and at worst 3 times it, in NaNO₂, and small entries were far rougher."}, "notes": ["The electrons' response keeps r²SCAN's own gap, which is about 3.9 eV on its k-mesh, though a mesh can miss the band edges. The electrons' part of r doesn't rest on the vibrations, and is given for its own best directions.", "The remaining notes are on the crystal's structure and ground state.", "In a wide-gap oxide of Ti, V, Nb, Ta, Mo or W, the gap in r²SCAN is typically 0 to 15% below the measured edge of absorption, by our tests."], "structure": {"cell": {"a": 9.409, "c": 9.595}, "sites": [["Sr", "8g", 0.2416, 0.2416, 0], ["Al", "2a", 0, 0, 0], ["Al", "2b", 0, 0, 0.5], ["Al", "8i", 0.2481, 0, 0.254], ["Mo", "2c", 0, 0.5, 0.25], ["O", "8h", 0.3388, 0.8388, 0.25], ["O", "8i", 0.1536, 0, 0.0988], ["O", "8i", 0.1641, 0, 0.4155], ["O", "8i", 0.347, 0, 0.858]], "relaxed_in": "r²SCAN", "starting_structure": "a calculated one from the Materials Project"}, "values": {"largest_r_pm_per_V": null, "largest_n3r_pm_per_V": null, "largest_n3r_over_the_permittivity_along_the_field_pm_per_V": null, "largest_electrons_part_pm_per_V": 0.46, "refractive_indices_for_light_polarised": {"across c": 1.625, "along c": 1.632}}, "ground_state": {"method": "r²SCAN", "program": "dft", "energy_above_hull_meV_per_atom": 9, "magnetic_order": "none"}, "notes_on_the_results": {"notes": ["No r is given. A vibration at Γ is imaginary, at 43i cm⁻¹, so in r²SCAN the crystal would distort, unless zero-point motion or heat holds it. The ions' response is given only at a minimum. That vibration's kinetic energy is 53% O and 47% Sr. Moving the atoms along the vibration at 43i cm⁻¹ would lower the space group to I-4."]}, "run_times": {"this_property": ["r²SCAN DFPT Raman tensors and χ⁽²⁾ with their ground state (27 atoms, 2×2×2 k-mesh, 3×3×3 k-mesh for the density and further k-points of its own for the field's response): 57 s on 16 vCPUs (AMD EPYC).", "r²SCAN DFPT Γ-point phonons, permittivity and Born charges with their ground state (27 atoms, 3×3×3 k-mesh, further k-points of its own for the field's response): 11 min on 4 vCPUs (AMD EPYC 7R32).", "Together these used 59 vCPU-minutes."]}}